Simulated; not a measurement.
{"formula": "Hf2FeGe", "space_group": "P2_1/m", "property": "plasma frequency and Fermi velocity", "method": {"name": "r²SCAN", "program": "The DFT code and BoltzTraP2 26.3.1", "known_error": "In our tests on 28 metals, its plasma frequencies missed the measured ones by 13% in the median and were mostly too high, most of all in the magnets Fe and FeSn, at 1.7 and 2.6 times the measured."}, "notes": ["BoltzTraP2 interpolated the bands from 413 irreducible k-points. The sums over the Fermi surface are at 300 K, without spin–orbit coupling. The plasma frequency is Drude's, unscreened. All electrons are taken to have one mean free path λ, which isn't calculated. Correlations that make electrons heavier are left out.", "These are the figures of the magnetic order that is given, and can change much with that order.", "The remaining notes are on the crystal's structure and ground state.", "r²SCAN puts the magnetic metals Cr, Fe and Co too low in energy beside many of their compounds, so one that has been made can seem unstable, most of all where that element is among its competing phases.", "r²SCAN can give a metal moments that are too large, or that the real one lacks, and can choose the wrong order."], "structure": {"cell": {"a": 5.396, "b": 3.968, "c": 7.225, "beta": 115.18}, "sites": [["Hf", "2e", 0.2012, 0.25, 0.4127], ["Hf", "2e", 0.7403, 0.25, 0.9375], ["Fe", "2e", 0.1262, 0.25, 0.7867], ["Ge", "2e", 0.6321, 0.25, 0.2876]], "relaxed_in": "r²SCAN", "starting_structure": "a guess, made by putting other elements into a structure that a learned potential had relaxed, and scaling its cell"}, "values": {"plasma_frequency_eV": 2.02, "rms_fermi_velocity_1e5_m_per_s": 2.46, "resistivity_times_mean_free_path_1e-16_ohm_m2": 31.8, "lowest_plasma_frequency_eV": 1.54, "highest_plasma_frequency_eV": 2.41, "resistivity_times_mean_free_path_along_best_axis_1e-16_ohm_m2": 24.1, "resistivity_times_mean_free_path_along_worst_axis_1e-16_ohm_m2": 45.9}, "ground_state": {"method": "r²SCAN", "program": "dft", "energy_above_hull_meV_per_atom": 140, "magnetic_order": "antiferromagnetic"}, "notes_on_the_results": {"notes": ["The plasma frequency is 2.41 eV at 5° from [101], 2.01 along b and 1.54 at 13° from [10−1], with a root mean square of 2.02. On their own k-mesh, these sums have 0.45 states per eV and atom at the Fermi level.", "The resistivity times λ is 24.1 × 10⁻¹⁶ Ω m² at 4° from [101], 32.1 along b and 45.9 at 14° from [10−1], with a harmonic mean of 31.8."]}, "run_times": {"this_property": ["r²SCAN single point with band energies, 3 runs (8 atoms, 630 k-points, spin-polarised): from 51 s (bands at 158 k-points) to 73 s (bands at 413 k-points) on 16 vCPUs (AMD EPYC), summing to 3.2 min.", "BoltzTraP2, band interpolation and Boltzmann transport, 2 runs (8 atoms, 12 bands): 4 s (158 irreducible k-points) and 5 s (413 irreducible k-points) on 4 vCPUs (AMD EPYC).", "Together these used 52 vCPU-minutes."]}}